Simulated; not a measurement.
{"formula": "K2S3", "space_group": "Cmc2_1", "property": "Pockels effect", "method": {"name": "r²SCAN perturbation theory for χ⁽²⁾, the Raman tensors and the Born charges, and r²SCAN+rVV10 finite displacements for the vibrations at Γ, in a clamped cell at 0 K and at low optical frequency", "program": "The DFT code, with our own scripts for combining those by Veithen, Gonze and Ghosez's formula", "known_error": "In our tests on ten bulk crystals with gaps over 1.5 eV in r²SCAN, a main entry was typically 16% from the measured one and 0.6 to 1.3 times it, but three or four times off against films of AlN and GaN, and other entries were rougher."}, "notes": ["r is in Voigt's notation, with x, y and z along a, b and c. Symmetry gives the entries that aren't listed, and all change sign in the inverted crystal.", "Each largest value is over all polarisations of the light and directions of the field. The field's sense, which isn't given, is the one that makes r positive, and its parts' signs follow that.", "A field E changes the refractive index n by −n³rE/2.", "A direction in square brackets is a lattice vector's.", "The remaining notes are on the crystal's structure and ground state.", "The gap in r²SCAN+rVV10 is typically 20 to 30% too narrow, by our tests."], "caution": "The crystal's structure or ground state is in some doubt; see the notes after the results.", "values": {"largest_r_pm_per_V": 14.8, "largest_n3r_pm_per_V": 124, "largest_n3r_over_the_permittivity_along_the_field_pm_per_V": 17.7, "of_the_largest_r": {"light_polarised": "at θ = 36° from z and φ = 0° from x", "field": "at θ = 40° from z and φ = 0° from x", "electrons_part_pm_per_V": 13.8, "ions_part_pm_per_V": 1.03, "clamped_permittivity_along_the_field": 7.11, "vibrations_that_give_most": [{"frequency_cm-1": 446, "part_pm_per_V": 1.44, "kinetic_energy": "100% on S"}, {"frequency_cm-1": 462, "part_pm_per_V": 0.75, "kinetic_energy": "100% on S"}, {"frequency_cm-1": 138, "part_pm_per_V": -0.73, "kinetic_energy": "70% on S and 30% on K"}]}, "of_the_largest_n3r": {"light_polarised": "along [101]", "field": "at θ = 43° from z and φ = 0° from x", "refractive_index": 2.044, "r_pm_per_V": 14.5, "electrons_part_pm_per_V": 13.4, "ions_part_pm_per_V": 1.11, "vibrations_that_give_most": [{"frequency_cm-1": 446, "part_pm_per_V": 1.61, "kinetic_energy": "100% on S"}, {"frequency_cm-1": 138, "part_pm_per_V": -0.81, "kinetic_energy": "70% on S and 30% on K"}]}, "of_the_largest_n3r_over_the_permittivity": {"light_polarised": "along [101]", "field": "at θ = 31° from z and φ = 0° from x", "refractive_index": 2.044, "r_pm_per_V": 14.2, "electrons_part_pm_per_V": 13.2, "ions_part_pm_per_V": 1.0, "clamped_permittivity_along_the_field": 6.85, "vibrations_that_give_most": [{"frequency_cm-1": 446, "part_pm_per_V": 1.2, "kinetic_energy": "100% on S"}, {"frequency_cm-1": 462, "part_pm_per_V": 0.82, "kinetic_energy": "100% on S"}]}, "r_pm_per_V": {"r33": 13.2, "r51": 10.0, "r13": 7.88, "r23": 1.76, "r42": 1.73}, "electrons_parts_pm_per_V": {"r33": 12.8, "r51": 8.97, "r13": 7.2, "r23": 1.46, "r42": 1.21}, "ions_parts_pm_per_V": {"r33": 0.43, "r51": 1.03, "r13": 0.67, "r23": 0.3, "r42": 0.52}, "refractive_indices_for_light_polarised": {"along a": 2.167, "along b": 1.768, "along c": 1.942}}, "structure": {"cell": {"a": 7.263, "b": 9.904, "c": 7.325}, "sites": [["K", "4a", 0, 0.077, 0], ["K", "4a", 0, 0.395, 0.2266], ["S", "4a", 0, 0.2956, 0.6811], ["S", "8b", 0.2298, 0.341, 0.8424]], "relaxed_in": "r²SCAN+rVV10", "starting_structure": "a measured one from the Crystallography Open Database"}, "ground_state": {"method": "r²SCAN+rVV10", "program": "dft", "energy_above_hull_meV_per_atom": 0, "magnetic_order": "none"}, "notes_on_the_results": {"notes": ["The electrons' response keeps r²SCAN's own gap, which is about 1.6 eV on its k-mesh, though a mesh can miss the band edges. The cell is clamped, as above its acoustic resonances, so the part that a piezoelectric strain adds is left out.", "The remaining notes are on the crystal's structure and ground state.", "Learned potentials relaxed some other structures of this formula and put them higher, and DFT didn't calculate them, so one may still be lower."]}, "run_times": {"this_property": ["r²SCAN DFPT Raman tensors and χ⁽²⁾ with their ground state (10 atoms, 4×4×4 k-mesh, 100-point k-mesh for the density and further k-points of its own for the field's response): 84 s on 16 vCPUs (AMD EPYC).", "r²SCAN+rVV10 finite-difference Γ-point phonons with their ground state (10 atoms, 60 k-points): 46 s on 16 vCPUs (AMD EPYC).", "r²SCAN DFPT permittivity and Born charges with their ground state (10 atoms, 60 k-points, further k-points of its own for the field's response): 18 s on 16 vCPUs (AMD EPYC).", "Together these used 39 vCPU-minutes."]}}